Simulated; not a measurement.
{"formula": "Y2ScInS6", "space_group": "R3", "property": "point defect", "of": {"defect": "In on Sc's site"}, "method": {"name": "DD-RSH-CAM supercell at one k-point, with the atoms held where r²SCAN left them after a search in PBEsol, and corrected for its size", "program": "VASP 6.6.1, with our DFT code for the band gap and the permittivities, and pydefect 0.10.1 for the correction"}, "notes": ["Charges from +2 to −2 were calculated, in a supercell of 50 atoms whose images lie 9.8 Å apart. There, at one mean-value k-point, away from Γ, VASP relaxed 17 defect structures with PBEsol, and then, with r²SCAN, the best at each charge that the defect held. A relaxation stops, often at its first step in the second functional, once it is predicted to gain under 4 meV more in the first or 8 meV in the second, and that gain is counted. One that runs out of steps may have up to 50 meV left. The size correction (after Kumagai and Oba) uses a static permittivity of 18 to 20 by axis.", "An electron that might trap itself beside it wasn't sought. This In has no valence electron left to give once the defect's charge is 0, so at +2 the further holes are on the host's atoms. Only the nearest neighbours are listed, so longer bonds may be left out.", "The remaining notes are on the crystal's structure and ground state.", "The gap in r²SCAN is typically 20 to 30% too narrow, by our tests."], "caution": "Some of these results are doubtful; see the notes after them.", "structure": {"cell": {"a": 6.731, "c": 17.961}, "sites": [["Y", "3a", 0, 0, 0], ["Y", "3a", 0, 0, 0.4954], ["Sc", "3a", 0, 0, 0.6978], ["In", "3a", 0, 0, 0.2024], ["S", "9b", 0.0415, 0.348, 0.7683], ["S", "9b", 0.0427, 0.684, 0.2684]], "relaxed_in": "r²SCAN", "starting_structure": "a calculated one from the Alexandria database"}, "values": {"host_band_gap_eV": 3.08, "stable_charges": null, "transition_levels": [{"charges": "+2/0", "above_valence_band_eV": null, "below_conduction_band_eV": null}]}, "ground_state": {"method": "r²SCAN", "program": "our DFT code", "energy_above_hull_meV_per_atom": 52, "magnetic_order": "none"}, "notes_on_the_results": {"notes": ["VASP then ran DD-RSH-CAM on three of the defect's structures and on the perfect cell, with the atoms held. Those are the states that were stable in r²SCAN or might become so, and the hybrid hasn't tested any other charge. The valence-band top is the perfect cell's highest level, moved by r²SCAN's step from its k-point to the true top, and the gap of 3.1 eV is DD-RSH-CAM's by our DFT code. DD-RSH-CAM's share of exact exchange falls from 100% at short range to 15% at long range, which is the inverse of the crystal's electronic permittivity, and is half way between at 0.4 Å.", "The study in r²SCAN has these doubts. A hole traps itself beside it by 0.18 eV, and in the perfect crystal by 0.15 eV, so the defect hardly binds it, and the energy and levels at a charge of +1 aren't counted. Whether a charge more positive than 0 is stable isn't known, since that turns on an energy that this method can't give. The hybrid ran only on its structures, so a level beside a charge of +1 isn't settled here either.", "As the Fermi level rises through the gap, the defect's charge seems to go from +2 to 0. (+2/0) isn't settled, and came out 0.49 eV above the valence-band top and 2.59 eV below the conduction-band bottom. It takes more than one electron at once (negative U), and there the charge +1 lies 0.19 eV higher. No negative state was found to be stable in the gap.", "Counting from the valence-band top, the study from r²SCAN's energies, in HSE06's gap of 2.6 eV, has (+2/+1) at 0.12 eV; (+1/0) at 0.18 eV. That puts (+2/+1) 2.52 eV and (+1/0) 2.46 eV below HSE06's conduction-band bottom. That study's energy at a charge of +1 isn't plain r²SCAN's, whose self-interaction tends to spread a carrier. The trapped hole's energy is taken from its orbital, as calculated in the same structure without that carrier. Not all of that study's levels are settled.", "At a charge of 0, it has 6 S at 2.55 to 2.75 Å, where Sc had 6 S at 2.55 to 2.65 Å. At a charge of +2, it has 5 S at 2.48 to 2.73 Å, where Sc had 6 S at 2.55 to 2.65 Å (of which 1 S is now 3.12 Å away), and lies 0.5 Å off the site, and one S atom has moved 1.8 Å off its site, and two S have formed a bond of 2.09 Å."], "on_the_method": {"known_error": "This sort of defect wasn't checked systematically, but donors' levels deeper than 0.1 eV were 0.4 eV from measured ones on average, and anion vacancies' 0.2 eV."}}, "run_times": {"this_property": ["Our DFT code, r²SCAN DFPT permittivity and Born charges with their ground state (10 atoms, 4×4×4 k-mesh, further k-points of its own for the field's response): 7 s on 16 vCPUs (AMD EPYC).", "Our DFT code, RPA@r²SCAN dielectric matrix at one q-point with its ground state (10 atoms, 4 k-points, 980 empty bands, 150 eV screening cutoff): 20 s on 16 vCPUs (Intel Xeon).", "Our DFT code, DD-RSH-CAM single point (10 atoms, 50 k-points): 65 s on 16 vCPUs (Intel Xeon).", "Our DFT code, DD-RSH-CAM's screened stand-in single point with band energies (10 atoms, 50 k-points, bands at 2 k-points): 53 s on 16 vCPUs (AMD EPYC).", "Our DFT code, r²SCAN single point (10 atoms, 50 k-points): 8 s on 4 vCPUs (Intel Xeon).", "Our DFT code, HSE06 single point with band energies (10 atoms, 50 k-points, bands at 2 k-points): 43 s on 16 vCPUs (AMD EPYC).", "Our DFT code, r²SCAN single point with band energies (10 atoms, 98 k-points, bands at 4 k-points): 13 s on 4 vCPUs (Intel Xeon).", "Our DFT code, r²SCAN DFPT Γ-point phonons, permittivity and Born charges with their ground state (10 atoms, 4×4×4 k-mesh, further k-points of its own for the field's response): 39 s on 16 vCPUs (Intel Xeon).", "pydefect, finite-size charge corrections, 21 runs: 2 to 4 s each on 4 vCPUs, summing to 56 s.", "Its runs, timed or not, include those on the perfect crystal, and the semilocal search for the defect's structures."]}}